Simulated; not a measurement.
{"formula": "Sr3WO6", "space_group": "P2_1/c", "property": "orbital make-up of the electronic states", "method": {"name": "r²SCAN, with Löwdin's projections of the states", "program": "our DFT code", "known_error": "In our tests on 61 crystals, our DFT code and VASP agreed within 0.05 eV on a centre and 1 point on a share nine times in ten, but another choice of orbitals often changes a share by 10 to 60% of itself, and typically moves a centre by 0.1 eV, or by 0.3 for an early metal's d and 0.7 for a metal's p."}, "notes": ["Our DFT code projects the states on free atoms' orbitals, made orthogonal by Löwdin's method, and our own script averages over energy, so counts and shares are approximate.", "A shell's centre is the mean energy of the middle 80% of its filled states, over all its element's atoms, and its marks are the means around their 10% and 90% points. Its count includes its share of the bonds, so a formally empty shell has one too.", "What a shell has below the lowest energy that is counted, as in the 2s bands of N, O and F, is left out, so its count can be short.", "Energies are from the valence-band top, and states are counted down to −12 eV. A shell may have gaps between its marks, so its centre is a mean and needn't be a level. Weight in a distant band can pull a mark far out, and the centre too.", "The shares of the highest filled and the lowest empty state are means over any states that are degenerate with them. Those within 0.3 eV can differ, since a flatter band nearby can outweigh that state.", "The rest of the states lies in shells that aren't named, such as most elements' outer s, or in no orbital, as between the atoms. Most metals' empty p shells aren't projected on, so their neighbours' counts and shares take in part of that weight.", "The empty d shell of Sr is projected on for the shares, and not for the counts.", "The d shell of Sr is wide enough to take in part of the neighbours' states, so its weight in the filled states can be too high.", "These states are calculated without spin–orbit coupling, which would split W 5d.", "The remaining notes are on the crystal's structure and ground state.", "In a wide-gap oxide of Ti, V, Nb, Ta, Mo or W, the gap in r²SCAN is typically 0 to 15% below the measured edge of absorption, by our tests."], "values": {"filled_shells": {"W 5d": {"electrons_per_atom": 3.0, "centre_eV": -3.78, "lower_mark_eV": -4.2, "upper_mark_eV": -3.5}, "O 2p": {"electrons_per_atom": 5.1, "centre_eV": -1.71, "lower_mark_eV": -3.9, "upper_mark_eV": -0.3}}, "shares_within_0.3_eV_of_the_valence_band_top_percent": {"O 2p": 95, "Sr 4d": 3, "the rest": 2}, "shares_within_0.3_eV_of_the_conduction_band_bottom_percent": {"W 5d": 62, "O 2p": 18, "Sr 4d": 17, "the rest": 4}, "shares_of_the_highest_filled_state_percent": {"O 2p": 96, "Sr 4d": 1, "the rest": 2}, "shares_of_the_lowest_empty_state_percent": {"W 5d": 63, "Sr 4d": 20, "O 2p": 13, "the rest": 4}}, "structure": {"cell": {"a": 5.821, "b": 6.07, "c": 10.18, "beta": 124.89}, "sites": [["Sr", "2a", 0, 0, 0], ["Sr", "4e", 0.2314, 0.0519, 0.7454], ["W", "2d", 0.5, 0, 0.5], ["O", "4e", 0.1858, 0.1731, 0.4552], ["O", "4e", 0.2697, 0.7371, 0.4355], ["O", "4e", 0.385, 0.0467, 0.2828]], "relaxed_in": "r²SCAN", "starting_structure": "a calculated one from the Materials Project"}, "ground_state": {"method": "r²SCAN", "program": "our DFT code", "energy_above_hull_meV_per_atom": 6, "magnetic_order": "none"}, "notes_on_the_results": {"notes": ["The remaining notes are on the crystal's structure and ground state.", "The crystal lies 6 meV per atom above another structure of this formula, one from the Materials Project in space group P1."]}, "run_times": {"this_property": ["Our DFT code, r²SCAN single point with density of states, 2 runs (20 atoms, 60 k-points, 630-point k-mesh for the density of states): 35 to 63 s each on 16 vCPUs.", "Of these, the runs added for the analysis of the shells (methods run: r²SCAN) used 17 vCPU-minutes.", "Of these, the runs added for the analysis of the band edges (methods run: r²SCAN) used 9.3 vCPU-minutes.", "A calculation may also rest on runs that weren't added for it."]}}